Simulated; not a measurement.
{"material": "amorphous Ta₁O₁.₈₂N₀.₄₅ on Si", "family": "amorphous insulators on silicon, germanium and other cubic channels", "design": {"channel": "Si", "host": "Ta", "guest": null, "share": 0.1, "nitrogen": 0.2}, "what": "one periodic stack of amorphous Ta₁O₁.₈₂N₀.₄₅ and Si(001), with two interfaces", "formula": "Ta34N18O74Si88", "method": "A stack is periodic, with two abrupt interfaces on Si(001), and has no native oxide, interlayer, hydrogen or fixed charge. The insulator has just enough extra anions to take the electrons of the faces' cut bonds. The insulator was melted and quenched between the faces by the learned potential PET-MAD, with every mass set to 25 u, under restraints that keep the channel whole, its back bonds free of anions, the anions apart and the film unpolarised. Then r²SCAN relaxed it for up to about eight steps at one k-point, with the channel's inner planes held, and lined up the two sides by the potentials at their atoms. The insulator's edges are medians over 6 cells of the glass alone, which PET-MAD quenched and r²SCAN relaxed. They are from PBE0 with 1/ε∞ of exact exchange, in one snapshot of PET-MAD's zero-point and 300 K vibrations. The channel's edges are HSE06's at r²SCAN's lattice, with the valence edge raised as spin–orbit coupling raises r²SCAN's. The code is our DFT code, but for the channel's lattice and spin–orbit shift and the glass's ε∞, which are VASP's.", "check_against_measurements": {"summary": "This method failed its check, against internal photoemission from one group on 12 channels and photoemission from seven groups on silicon. Between channels, a change in the insulator's conduction edge over the channel's valence edge was 0.68 eV off (root mean square), where 0.5 was allowed and predicting no change gives 0.70. A change of insulator was 0.69 eV off for electrons, against 0.64, and 0.87 for holes, against 0.92. Without silica, both were about twice as far off as predicting no change. Against internal photoemission, the conduction edges of insulators other than silica lay 0.5 eV too low on silicon, on average, and 0.5 eV too high on germanium. Barriers for holes were 0.7 eV too high on average, and Al₂O₃'s and HfO₂'s on silicon 0.9 to 2.3 eV too high. Nine of the alloy channels weren't compared, SiGe among them. The channel's gap, which the barrier for electrons subtracts, is unchecked, as are the density, the permittivity and the bonds.", "properties": {}}, "caveats": ["The potential feels no long-range field, and it sets where the ions near the interface end up, and so the interface's dipole. Melting eight pairs again in r²SCAN moved their mean barriers by up to 0.7 eV, and the standard errors leave that out.", "A stack has a gap if r²SCAN gives it over 0.3 eV at its one k-point. The others are averaged in, and the mean is unsound if they are the majority.", "By our own rule, a cell is partly crystallised if its cations' strongest Bragg peak is over half a perfect crystal's. Glassy ones have 0.15 to 0.4 of it, and some lie between.", "The hybrid's gaps of these glasses can miss those of real films by about 2 eV either way. Silica's is 9.9 eV against a measured 8.9 (Afanas'ev and Stesmans, 2000)."], "against_photoemission": "This very pair wasn't compared. In the check's Ta₂O₅ on Si, the barrier for holes is 0.53 eV above one group's measured value. Nitrogen moves the valence edge, and this design may miss by another amount.", "this_stack": {"electron_barrier_ev": 0.271, "hole_barrier_ev": 2.789, "r2scan_gap_at_one_k_point_ev": 0.143}, "mean_of_all_stacks": {"electron_barrier_ev": 0.423, "hole_barrier_ev": 2.636, "percent_with_a_gap": 70.0}, "partly_crystallised": false, "strongest_bragg_peak_of_the_cations": 0.238, "mean_atom_of_the_channel_faces": {"bonds_to_insulator_anions": 2.062, "bonds_to_insulator_cations": 0.125, "bonds_along_the_face": 0.0, "share_with_under_four_bonds": 0.0}, "largest_force_left_ev_angstrom": 0.161, "quench_ps": 13.8, "structure_from_learned_potential": {"lattice_angstrom": [[10.88, 0.0, 0.0], [0.0, 10.88, 0.0], [0.0, 0.0, 31.066]], "sites_fractional": [["Si", 0.9717, 0.9734, 0.4446], ["Si", 0.2748, 0.2671, 0.4379], ["Si", 0.9787, 0.4525, 0.4525], ["Si", 0.2531, 0.7879, 0.4374], ["Si", 0.4842, 0.9783, 0.4461], ["Si", 0.7636, 0.2718, 0.4322], ["Si", 0.4558, 0.4944, 0.4348], ["Si", 0.784, 0.7392, 0.4431], ["Si", 0.1201, 0.3748, 0.3973], ["Si", 0.3795, 0.1171, 0.3966], ["Si", 0.1156, 0.891, 0.3938], ["Si", 0.3529, 0.6351, 0.3922], ["Si", 0.6145, 0.3842, 0.3942], ["Si", 0.8713, 0.1164, 0.3952], ["Si", 0.634, 0.8692, 0.4025], ["Si", 0.8838, 0.6143, 0.3925], ["Si", 0.9998, 0.245, 0.3521], ["Si", 0.2502, 0.0037, 0.3504], ["Si", 0.0013, 0.7498, 0.351], ["Si", 0.241, 0.4975, 0.3501], ["Si", 0.4987, 0.2477, 0.3512], ["Si", 0.7445, 0.9951, 0.3519], ["Si", 0.5024, 0.7514, 0.3536], ["Si", 0.7481, 0.5013, 0.35], ["Si", 0.125, 0.125, 0.3064], ["Si", 0.375, 0.375, 0.3064], ["Si", 0.125, 0.625, 0.3064], ["Si", 0.375, 0.875, 0.3064], ["Si", 0.625, 0.125, 0.3064], ["Si", 0.875, 0.375, 0.3064], ["Si", 0.625, 0.625, 0.3064], ["Si", 0.875, 0.875, 0.3064], ["Si", 0.0, 0.0, 0.2627], ["Si", 0.25, 0.25, 0.2627], ["Si", 0.0, 0.5, 0.2627], ["Si", 0.25, 0.75, 0.2627], ["Si", 0.5, 0.0, 0.2627], ["Si", 0.75, 0.25, 0.2627], ["Si", 0.5, 0.5, 0.2627], ["Si", 0.75, 0.75, 0.2627], ["Si", 0.125, 0.375, 0.2189], ["Si", 0.375, 0.125, 0.2189], ["Si", 0.125, 0.875, 0.2189], ["Si", 0.375, 0.625, 0.2189], ["Si", 0.625, 0.375, 0.2189], ["Si", 0.875, 0.125, 0.2189], ["Si", 0.625, 0.875, 0.2189], ["Si", 0.875, 0.625, 0.2189], ["Si", 0.0, 0.25, 0.1751], ["Si", 0.25, 0.0, 0.1751], ["Si", 0.0, 0.75, 0.1751], ["Si", 0.25, 0.5, 0.1751], ["Si", 0.5, 0.25, 0.1751], ["Si", 0.75, 0.0, 0.1751], ["Si", 0.5, 0.75, 0.1751], ["Si", 0.75, 0.5, 0.1751], ["Si", 0.125, 0.125, 0.1313], ["Si", 0.375, 0.375, 0.1313], ["Si", 0.125, 0.625, 0.1313], ["Si", 0.375, 0.875, 0.1313], ["Si", 0.625, 0.125, 0.1313], ["Si", 0.875, 0.375, 0.1313], ["Si", 0.625, 0.625, 0.1313], ["Si", 0.875, 0.875, 0.1313], ["Si", 0.0035, 0.9968, 0.0881], ["Si", 0.254, 0.2477, 0.0875], ["Si", 0.9983, 0.5046, 0.0876], ["Si", 0.2558, 0.7489, 0.0866], ["Si", 0.4968, 0.0022, 0.0867], ["Si", 0.7437, 0.2567, 0.0912], ["Si", 0.4995, 0.5038, 0.085], ["Si", 0.7506, 0.7504, 0.0862], ["Si", 0.1342, 0.3821, 0.0476], ["Si", 0.3693, 0.1217, 0.0404], ["Si", 0.1356, 0.8786, 0.0437], ["Si", 0.3797, 0.6307, 0.0389], ["Si", 0.6324, 0.3789, 0.0432], ["Si", 0.8695, 0.1298, 0.0527], ["Si", 0.6283, 0.8817, 0.0439], ["Si", 0.8844, 0.6373, 0.0412], ["Si", 0.9905, 0.261, 0.013], ["Si", 0.2706, 0.9743, 0.9908], ["Si", 0.0381, 0.7399, 0.9976], ["Si", 0.2203, 0.5263, 0.9986], ["Si", 0.5255, 0.2272, 0.0037], ["Si", 0.7372, 0.0332, 0.0037], ["Si", 0.4867, 0.7885, 0.997], ["Si", 0.7935, 0.4759, 0.0014], ["O", 0.9833, 0.5812, 0.4813], ["O", 0.3408, 0.0556, 0.6133], ["O", 0.8393, 0.3322, 0.7299], ["O", 0.7711, 0.7082, 0.6072], ["N", 0.8117, 0.2509, 0.9013], ["Ta", 0.8871, 0.5563, 0.5953], ["O", 0.4291, 0.2226, 0.5451], ["O", 0.4616, 0.4067, 0.6964], ["O", 0.5287, 0.8575, 0.6233], ["O", 0.4811, 0.3068, 0.8765], ["O", 0.9134, 0.8411, 0.7285], ["Ta", 0.5177, 0.3883, 0.7516], ["N", 0.186, 0.7471, 0.4879], ["O", 0.2256, 0.2249, 0.6513], ["Ta", 0.1214, 0.3496, 0.6235], ["O", 0.1375, 0.8449, 0.7651], ["O", 0.9373, 0.1904, 0.5546], ["Ta", 0.7378, 0.8467, 0.7308], ["Ta", 0.6199, 0.553, 0.5223], ["O", 0.1319, 0.6842, 0.7005], ["Ta", 0.274, 0.6094, 0.6131], ["O", 0.1537, 0.993, 0.6888], ["O", 0.1918, 0.1998, 0.7426], ["O", 0.3291, 0.4963, 0.8743], ["N", 0.6649, 0.6531, 0.8574], ["O", 0.6293, 0.1275, 0.9882], ["O", 0.6896, 0.1995, 0.5657], ["O", 0.9425, 0.8507, 0.557], ["Ta", 0.1945, 0.0473, 0.8773], ["O", 0.8216, 0.011, 0.9599], ["O", 0.9951, 0.5277, 0.755], ["O", 0.2406, 0.7908, 0.6259], ["O", 0.2414, 0.2175, 0.8676], ["Ta", 0.7618, 0.4359, 0.6895], ["O", 0.3336, 0.7164, 0.811], ["O", 0.5458, 0.4878, 0.5763], ["Ta", 0.006, 0.4765, 0.8181], ["O", 0.8253, 0.493, 0.8132], ["O", 0.3745, 0.3756, 0.4493], ["Ta", 0.3672, 0.8918, 0.6061], ["O", 0.7202, 0.1975, 0.4752], ["O", 0.7737, 0.5175, 0.5536], ["O", 0.6432, 0.5392, 0.6533], ["Ta", 0.5924, 0.2121, 0.5168], ["O", 0.1125, 0.5382, 0.6343], ["N", 0.761, 0.5119, 0.9465], ["O", 0.0045, 0.8417, 0.9593], ["O", 0.8561, 0.1765, 0.8089], ["O", 0.9821, 0.4657, 0.88], ["O", 0.8154, 0.7472, 0.9107], ["Ta", 0.8144, 0.7723, 0.8502], ["Ta", 0.61, 0.7188, 0.651], ["Ta", 0.8005, 0.1715, 0.7512], ["Ta", 0.868, 0.8655, 0.6104], ["O", 0.711, 0.0097, 0.746], ["Ta", 0.0901, 0.1575, 0.6946], ["N", 0.1164, 0.6215, 0.9797], ["O", 0.1905, 0.014, 0.9442], ["O", 0.0046, 0.6343, 0.564], ["Ta", 0.3287, 0.5418, 0.8184], ["O", 0.9992, 0.2011, 0.6396], ["N", 0.9395, 0.1125, 0.7219], ["Ta", 0.2289, 0.2234, 0.801], ["N", 0.9061, 0.3676, 0.9848], ["O", 0.1858, 0.8689, 0.8641], ["O", 0.083, 0.3666, 0.6892], ["Ta", 0.0172, 0.7343, 0.507], ["N", 0.0288, 0.0622, 0.4839], ["O", 0.5971, 0.3851, 0.5032], ["O", 0.8223, 0.0341, 0.6146], ["Ta", 0.4135, 0.412, 0.9225], ["Ta", 0.0765, 0.2021, 0.5129], ["Ta", 0.3483, 0.2304, 0.5978], ["O", 0.1711, 0.2549, 0.5708], ["O", 0.295, 0.6346, 0.5553], ["Ta", 0.879, 0.3954, 0.9232], ["O", 0.4054, 0.1684, 0.8012], ["O", 0.3313, 0.3922, 0.782], ["N", 0.7416, 0.745, 0.7829], ["O", 0.169, 0.0645, 0.8148], ["N", 0.9104, 0.8283, 0.4651], ["Ta", 0.6693, 0.6463, 0.9199], ["O", 0.526, 0.0619, 0.4884], ["N", 0.382, 0.8812, 0.9779], ["O", 0.745, 0.8463, 0.6665], ["O", 0.9767, 0.7384, 0.8324], ["O", 0.3602, 0.8776, 0.548], ["N", 0.8842, 0.5507, 0.668], ["O", 0.0811, 0.3267, 0.8093], ["O", 0.9505, 0.3909, 0.5995], ["O", 0.7529, 0.3114, 0.6465], ["O", 0.7156, 0.6512, 0.4807], ["Ta", 0.0377, 0.5335, 0.6982], ["O", 0.4921, 0.2707, 0.6275], ["Ta", 0.9946, 0.0122, 0.9475], ["O", 0.7918, 0.9382, 0.853], ["N", 0.3918, 0.8496, 0.461], ["Ta", 0.0727, 0.8467, 0.7065], ["O", 0.028, 0.3523, 0.4895], ["O", 0.5222, 0.5346, 0.9292], ["N", 0.4322, 0.633, 0.6394], ["O", 0.5853, 0.7496, 0.958], ["O", 0.6411, 0.1092, 0.8551], ["Ta", 0.3842, 0.7336, 0.5106], ["Ta", 0.4759, 0.1487, 0.8556], ["O", 0.3794, 0.0285, 0.8822], ["Ta", 0.6854, 0.582, 0.797], ["N", 0.9997, 0.0567, 0.8879], ["Ta", 0.1575, 0.7646, 0.8178], ["O", 0.4725, 0.2861, 0.9596], ["O", 0.8415, 0.3943, 0.4468], ["O", 0.4657, 0.5782, 0.481], ["O", 0.5116, 0.5162, 0.8024], ["N", 0.6582, 0.4952, 0.7398], ["O", 0.0354, 0.1597, 0.9771], ["O", 0.5888, 0.749, 0.7095], ["N", 0.3057, 0.4213, 0.6129], ["O", 0.5382, 0.7087, 0.5395], ["Ta", 0.8267, 0.1147, 0.8643], ["O", 0.9951, 0.8382, 0.6476], ["Ta", 0.4863, 0.451, 0.6315], ["Ta", 0.8426, 0.2049, 0.6027], ["O", 0.2356, 0.2137, 0.4847], ["O", 0.2801, 0.4433, 0.9592], ["O", 0.6191, 0.2501, 0.754], ["N", 0.1508, 0.5789, 0.8184]]}, "structure_after_r2scan": {"lattice_angstrom": [[10.88, 0.0, 0.0], [0.0, 10.88, 0.0], [0.0, 0.0, 31.066]], "sites_fractional": [["Si", 0.9772, 0.966, 0.444], ["Si", 0.2779, 0.2655, 0.4364], ["Si", 0.9923, 0.4334, 0.4539], ["Si", 0.2619, 0.7822, 0.4358], ["Si", 0.4866, 0.9739, 0.4449], ["Si", 0.7672, 0.2697, 0.432], ["Si", 0.4611, 0.4911, 0.4345], ["Si", 0.7856, 0.7371, 0.4458], ["Si", 0.1218, 0.371, 0.3957], ["Si", 0.3814, 0.1146, 0.3958], ["Si", 0.1216, 0.8879, 0.3938], ["Si", 0.3588, 0.6309, 0.3917], ["Si", 0.616, 0.3811, 0.3949], ["Si", 0.8731, 0.1117, 0.3962], ["Si", 0.6366, 0.8662, 0.4012], ["Si", 0.8654, 0.6316, 0.3873], ["Si", 0.9982, 0.242, 0.352], ["Si", 0.251, 0.0034, 0.3497], ["Si", 0.0057, 0.7519, 0.3503], ["Si", 0.2424, 0.4975, 0.3499], ["Si", 0.4993, 0.2476, 0.351], ["Si", 0.7462, 0.995, 0.3516], ["Si", 0.5032, 0.7506, 0.3528], ["Si", 0.7447, 0.4959, 0.3494], ["Si", 0.125, 0.125, 0.3064], ["Si", 0.375, 0.375, 0.3064], ["Si", 0.125, 0.625, 0.3064], ["Si", 0.375, 0.875, 0.3064], ["Si", 0.625, 0.125, 0.3064], ["Si", 0.875, 0.375, 0.3064], ["Si", 0.625, 0.625, 0.3064], ["Si", 0.875, 0.875, 0.3064], ["Si", 0.0, 0.0, 0.2627], ["Si", 0.25, 0.25, 0.2627], ["Si", 0.0, 0.5, 0.2627], ["Si", 0.25, 0.75, 0.2627], ["Si", 0.5, 0.0, 0.2627], ["Si", 0.75, 0.25, 0.2627], ["Si", 0.5, 0.5, 0.2627], ["Si", 0.75, 0.75, 0.2627], ["Si", 0.125, 0.375, 0.2189], ["Si", 0.375, 0.125, 0.2189], ["Si", 0.125, 0.875, 0.2189], ["Si", 0.375, 0.625, 0.2189], ["Si", 0.625, 0.375, 0.2189], ["Si", 0.875, 0.125, 0.2189], ["Si", 0.625, 0.875, 0.2189], ["Si", 0.875, 0.625, 0.2189], ["Si", 0.0, 0.25, 0.1751], ["Si", 0.25, 0.0, 0.1751], ["Si", 0.0, 0.75, 0.1751], ["Si", 0.25, 0.5, 0.1751], ["Si", 0.5, 0.25, 0.1751], ["Si", 0.75, 0.0, 0.1751], ["Si", 0.5, 0.75, 0.1751], ["Si", 0.75, 0.5, 0.1751], ["Si", 0.125, 0.125, 0.1313], ["Si", 0.375, 0.375, 0.1313], ["Si", 0.125, 0.625, 0.1313], ["Si", 0.375, 0.875, 0.1313], ["Si", 0.625, 0.125, 0.1313], ["Si", 0.875, 0.375, 0.1313], ["Si", 0.625, 0.625, 0.1313], ["Si", 0.875, 0.875, 0.1313], ["Si", 0.0034, 0.9968, 0.088], ["Si", 0.2528, 0.2477, 0.0871], ["Si", 0.9985, 0.5024, 0.0871], ["Si", 0.2561, 0.7487, 0.0865], ["Si", 0.4968, 0.0017, 0.0863], ["Si", 0.7458, 0.2553, 0.0916], ["Si", 0.4989, 0.5044, 0.0854], ["Si", 0.7496, 0.75, 0.0861], ["Si", 0.1319, 0.3791, 0.0458], ["Si", 0.3664, 0.1206, 0.0395], ["Si", 0.1329, 0.8772, 0.0433], ["Si", 0.3791, 0.6289, 0.0382], ["Si", 0.6332, 0.3785, 0.0445], ["Si", 0.8691, 0.1286, 0.0518], ["Si", 0.6272, 0.8795, 0.0429], ["Si", 0.8807, 0.6333, 0.0406], ["Si", 0.9875, 0.259, 0.0109], ["Si", 0.2685, 0.9688, 0.9909], ["Si", 0.0338, 0.735, 0.9988], ["Si", 0.2193, 0.5264, 0.9986], ["Si", 0.5264, 0.2286, 0.0066], ["Si", 0.7327, 0.0341, 0.004], ["Si", 0.4847, 0.7855, 0.9966], ["Si", 0.7893, 0.4727, 0.0002], ["O", 0.994, 0.5757, 0.4711], ["O", 0.3581, 0.0375, 0.6156], ["O", 0.8225, 0.3208, 0.7257], ["O", 0.8155, 0.6961, 0.5978], ["N", 0.8089, 0.2484, 0.897], ["Ta", 0.9054, 0.5388, 0.5917], ["O", 0.4334, 0.2117, 0.5475], ["O", 0.4382, 0.4151, 0.6952], ["O", 0.5405, 0.844, 0.6236], ["O", 0.4713, 0.2804, 0.8816], ["O", 0.9123, 0.8363, 0.7284], ["Ta", 0.5064, 0.3785, 0.7479], ["N", 0.1944, 0.74, 0.4853], ["O", 0.2263, 0.2046, 0.6505], ["Ta", 0.1232, 0.3279, 0.6197], ["O", 0.1423, 0.8214, 0.7644], ["O", 0.9328, 0.1668, 0.5505], ["Ta", 0.7322, 0.8325, 0.7294], ["Ta", 0.6255, 0.5435, 0.5243], ["O", 0.1244, 0.6648, 0.6975], ["Ta", 0.2627, 0.5948, 0.6077], ["O", 0.151, 0.9763, 0.6908], ["O", 0.1936, 0.1853, 0.7417], ["O", 0.3137, 0.4629, 0.8719], ["N", 0.6675, 0.6378, 0.8539], ["O", 0.6254, 0.1283, 0.988], ["O", 0.6903, 0.1835, 0.5648], ["O", 0.9817, 0.8416, 0.5542], ["Ta", 0.183, 0.0286, 0.8775], ["O", 0.8139, 0.0119, 0.9591], ["O", 0.9876, 0.5056, 0.7517], ["O", 0.2296, 0.7805, 0.6174], ["O", 0.2336, 0.1979, 0.8668], ["Ta", 0.748, 0.4215, 0.6827], ["O", 0.3318, 0.6992, 0.8167], ["O", 0.5388, 0.4947, 0.5763], ["Ta", 0.0035, 0.4618, 0.8156], ["O", 0.8216, 0.4704, 0.8102], ["O", 0.3755, 0.3748, 0.4482], ["Ta", 0.3734, 0.8713, 0.608], ["O", 0.7238, 0.2004, 0.4756], ["O", 0.7791, 0.4978, 0.5537], ["O", 0.6347, 0.5394, 0.6529], ["Ta", 0.5923, 0.2036, 0.5173], ["O", 0.097, 0.5217, 0.6286], ["N", 0.7541, 0.5089, 0.9446], ["O", 0.9914, 0.8352, 0.9608], ["O", 0.8356, 0.1695, 0.8077], ["O", 0.9824, 0.4556, 0.8777], ["O", 0.8059, 0.7499, 0.9059], ["Ta", 0.8163, 0.7608, 0.8446], ["Ta", 0.5684, 0.7071, 0.6617], ["Ta", 0.7914, 0.1615, 0.7486], ["Ta", 0.89, 0.8503, 0.604], ["O", 0.7102, 0.0007, 0.7398], ["Ta", 0.0908, 0.1419, 0.6942], ["N", 0.1154, 0.621, 0.9793], ["O", 0.1835, 0.0035, 0.9439], ["O", 0.0201, 0.6077, 0.5544], ["Ta", 0.3279, 0.5216, 0.8182], ["O", 0.9995, 0.1745, 0.6375], ["N", 0.9402, 0.1113, 0.7231], ["Ta", 0.2265, 0.2037, 0.801], ["N", 0.901, 0.3648, 0.9822], ["O", 0.1717, 0.8526, 0.8638], ["O", 0.082, 0.349, 0.6849], ["Ta", 0.0294, 0.7232, 0.5036], ["N", 0.0417, 0.0469, 0.4836], ["O", 0.5951, 0.3787, 0.5048], ["O", 0.8205, 0.011, 0.6115], ["Ta", 0.4104, 0.4062, 0.9227], ["Ta", 0.0839, 0.1866, 0.5136], ["Ta", 0.3605, 0.2153, 0.6027], ["O", 0.1689, 0.2185, 0.5702], ["O", 0.3036, 0.6212, 0.5508], ["Ta", 0.8737, 0.3923, 0.9208], ["O", 0.4026, 0.1479, 0.8036], ["O", 0.3295, 0.3722, 0.7817], ["N", 0.7474, 0.7238, 0.78], ["O", 0.1616, 0.0473, 0.8138], ["N", 0.9137, 0.822, 0.4643], ["Ta", 0.665, 0.6432, 0.9174], ["O", 0.5313, 0.0554, 0.4867], ["N", 0.3805, 0.8783, 0.9767], ["O", 0.7396, 0.7906, 0.6702], ["O", 0.9772, 0.7066, 0.8309], ["O", 0.3739, 0.8675, 0.5488], ["N", 0.8796, 0.527, 0.6635], ["O", 0.0783, 0.3114, 0.808], ["O", 0.9541, 0.3638, 0.5947], ["O", 0.7542, 0.2955, 0.6414], ["O", 0.7272, 0.645, 0.4825], ["Ta", 0.031, 0.5139, 0.6949], ["O", 0.4975, 0.2697, 0.6307], ["Ta", 0.9871, 0.0051, 0.9484], ["O", 0.8041, 0.9272, 0.84], ["N", 0.3958, 0.8472, 0.4598], ["Ta", 0.0694, 0.8293, 0.7066], ["O", 0.0272, 0.3411, 0.4933], ["O", 0.5148, 0.5348, 0.9189], ["N", 0.4058, 0.6434, 0.6434], ["O", 0.5822, 0.7395, 0.9578], ["O", 0.635, 0.0831, 0.8612], ["Ta", 0.3945, 0.7303, 0.5109], ["Ta", 0.4679, 0.125, 0.8588], ["O", 0.3668, 0.0049, 0.8824], ["Ta", 0.6836, 0.564, 0.7946], ["N", 0.9909, 0.0439, 0.888], ["Ta", 0.1585, 0.7449, 0.8173], ["O", 0.4803, 0.3021, 0.9641], ["O", 0.8524, 0.3921, 0.4421], ["O", 0.4779, 0.5735, 0.4798], ["O", 0.5075, 0.5021, 0.8], ["N", 0.6487, 0.4831, 0.7367], ["O", 0.0311, 0.1586, 0.9743], ["O", 0.5607, 0.7605, 0.7186], ["N", 0.2944, 0.399, 0.609], ["O", 0.5488, 0.7057, 0.5375], ["Ta", 0.8168, 0.1042, 0.8633], ["O", 0.9992, 0.8276, 0.6475], ["Ta", 0.4652, 0.4593, 0.6305], ["Ta", 0.8471, 0.1833, 0.6001], ["O", 0.2363, 0.2132, 0.4826], ["O", 0.2782, 0.445, 0.9582], ["O", 0.6039, 0.2377, 0.7467], ["N", 0.1522, 0.5593, 0.8115]]}, "definitions": "The barrier for holes is the channel's valence edge less the insulator's, and that for electrons is the insulator's conduction edge less the channel's. By our own rule, the glass's valence edge passes over one filled level for every 20 anions, which in oxides usually puts it 0.2 to 0.7 eV under the highest, and with nitrogen can put it further. Its conduction edge passes over up to as many empty levels that are spread over fewer than ten atoms.", "run_times": ["r²SCAN and HSE06 on the channel's crystal in our DFT code (8 atoms): 26 s on 16 vCPUs (Intel Xeon).", "melt, quench and vibrations of the glass with PET-MAD, 6 runs (98 atoms): 875 to 1,927 s each on 4 vCPUs (AMD EPYC, Intel Xeon).", "r²SCAN relaxation of the glass in our DFT code, 6 runs (98 atoms): 231 to 606 s each on 16 vCPUs (AMD EPYC, Intel Xeon).", "levels of the glass in our DFT code, once with HSE06 and twice with dielectric-dependent PBE0, 6 runs (98 atoms): 158 to 317 s each on 16 vCPUs (AMD EPYC).", "melt and quench of the insulator on the channel with PET-MAD, 10 runs (214 atoms): 922 to 1,298 s each on 16 vCPUs (AMD EPYC).", "r²SCAN relaxation of the stack in our DFT code, 10 runs (214 atoms): 114 to 263 s each on 16 vCPUs (AMD EPYC, Intel Xeon)."]}